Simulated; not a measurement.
{"formula": "Ca2Ni3RhGa4", "space_group": "P-4m2", "property": "plasma frequency and Fermi velocity", "method": {"name": "r²SCAN", "program": "The DFT code and BoltzTraP2 26.3.1", "known_error": "In our tests on 28 metals, its plasma frequencies missed the measured ones by 13% in the median and were mostly too high, most of all in the magnets Fe and FeSn, at 1.7 and 2.6 times the measured."}, "notes": ["BoltzTraP2 interpolated the bands from 312 irreducible k-points. The sums over the Fermi surface are at 300 K, without spin–orbit coupling. The plasma frequency is Drude's, unscreened. All electrons are taken to have one mean free path λ, which isn't calculated. Correlations that make electrons heavier are left out."], "values": {"plasma_frequency_eV": 4.38, "rms_fermi_velocity_1e5_m_per_s": 5.27, "resistivity_times_mean_free_path_1e-16_ohm_m2": 14.4, "lowest_plasma_frequency_eV": 3.73, "highest_plasma_frequency_eV": 4.67, "resistivity_times_mean_free_path_along_best_axis_1e-16_ohm_m2": 12.4, "resistivity_times_mean_free_path_along_worst_axis_1e-16_ohm_m2": 21.2}, "structure": {"cell": {"a": 4.138, "c": 9.772}, "sites": [["Ca", "2g", 0, 0.5, 0.2478], ["Ni", "1a", 0, 0, 0], ["Ni", "2g", 0, 0.5, 0.6259], ["Rh", "1b", 0.5, 0.5, 0], ["Ga", "1c", 0.5, 0.5, 0.5], ["Ga", "1d", 0, 0, 0.5], ["Ga", "2g", 0, 0.5, 0.8686]], "relaxed_in": "r²SCAN", "starting_structure": "a calculated one from the Alexandria database"}, "ground_state": {"method": "r²SCAN", "program": "dft", "energy_above_hull_meV_per_atom": 30, "magnetic_order": "none"}, "notes_on_the_results": {"notes": ["The plasma frequency is 4.67 eV in the ab plane and 3.73 along c, with a root mean square of 4.38. On their own k-mesh, these sums have 0.44 states per eV and atom at the Fermi level.", "The resistivity times λ is 12.4 × 10⁻¹⁶ Ω m² in the ab plane and 21.2 along c, with a harmonic mean of 14.4."]}, "run_times": {"this_property": ["r²SCAN single point with band energies (10 atoms, 256 k-points, bands at 56 k-points): 30 s on 4 vCPUs (AMD EPYC).", "r²SCAN single point with band energies, 4 runs (10 atoms, 256 k-points): from 13 s (bands at 126 k-points) to 32 s (bands at 320 k-points) on 16 vCPUs (AMD EPYC), summing to 91 s.", "BoltzTraP2, band interpolation and Boltzmann transport, 3 runs (10 atoms, 10 bands): from 5 s (56 irreducible k-points) to 7 s (312 irreducible k-points) on 4 vCPUs (AMD EPYC), summing to 18 s.", "Together these used 27 vCPU-minutes."]}}